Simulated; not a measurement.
{"formula": "Na4Dy3ScTe8", "space_group": "R-3m", "property": "band gap", "method": {"name": "HSE06, without phonons or spin–orbit coupling, but for the values that name the coupling", "program": "our DFT code", "known_error": "In our tests on six semiconductors with 4f electrons in the core, HSE06's gap was narrower than the measured one, mostly an edge of absorption, by 0.35 eV on average and by up to 0.6."}, "notes": ["Whether the gap is direct is left open, since the calculated cell is nearly 4 copies of a smaller one, whose bands it folds together.", "Real 4f levels can lie within the gap, and absorb light below it.", "The remaining notes are on the crystal's structure and ground state.", "Dy is calculated as trivalent, with its 4f electrons held in the core, so their moment and levels are left out. Its PAW file is pslibrary's, regenerated with an added f projector that was set by agreement with VASP.", "The ground state's values with spin–orbit coupling are our DFT code's without it, plus the changes that VASP finds in r²SCAN, since our DFT code can't add it with our PAW files that hold 4f electrons in the core."], "caution": "The crystal's structure or ground state is in some doubt; see the notes after the results.", "values": {"band_gap_eV": 1.65, "gap_type": null, "least_direct_gap_eV": null, "band_gap_with_spin_orbit_eV": 1.34}, "structure": {"cell": {"a": 8.688, "c": 22.261}, "sites": [["Na", "3a", 0, 0, 0], ["Na", "9e", 0.5, 0, 0], ["Dy", "9d", 0.5, 0, 0.5], ["Sc", "3b", 0, 0, 0.5], ["Te", "6c", 0, 0, 0.2456], ["Te", "18h", 0.1619, 0.8381, 0.5769]], "relaxed_in": "r²SCAN+rVV10", "starting_structure": "a calculated one from the Alexandria database"}, "ground_state": {"method": "r²SCAN+rVV10", "program": "our DFT code", "energy_above_hull_meV_per_atom": 5, "band_gap_eV": 1.26, "band_gap_with_spin_orbit_eV": 0.95, "magnetic_order_without_4f_moments": "none"}, "notes_on_the_results": {"notes": ["The gap with spin–orbit coupling is HSE06's, less the 0.31 eV that the coupling takes from the gap in VASP's r²SCAN on this structure. That is only an estimate, and may be too wide, since VASP's band edges weren't searched for. The coupling can't be added in our DFT code, since our PAW files with 4f electrons in the core are only scalar-relativistic.", "The remaining notes are on the crystal's structure and ground state.", "The ground state's band edges weren't searched for again with spin–orbit coupling, so its gap with that may be too wide."]}, "run_times": {"this_property": ["Our DFT code, HSE06 single point with band energies (16 atoms, 3×3×3 k-mesh, bands at 3 k-points): 1.9 min on 16 vCPUs (AMD EPYC)."]}}